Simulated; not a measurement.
{"formula": "Cu2GeSe3", "space_group": "Cc", "property": "point defect", "of": {"defect": "F on Se's site", "site": ["Se", "4a", 0.3798, 0.0847, 0.1314]}, "method": {"name": "HSE06 supercell at one k-point, with the atoms held where r²SCAN left them after a search in PBEsol, and corrected for its size", "program": "VASP 6.6.1, with our DFT code for the band gap and the permittivities, our DFT code for the step to the valence-band top, and pydefect 0.10.1 for the correction", "known_error": "Twenty donors' levels were 0.13 eV from measured ones on average, but the eight deeper than 0.1 eV were 0.3 off and the worst 1.2; those tests had no host whose gap r²SCAN closes. Any check of this hybrid's levels against measurement, here or in the notes, used r²SCAN's step from the supercell's highest filled level to the valence-band top. None was repeated with the hybrid's own step, which is used here. That step is calculated in our DFT code, and is taken to be the same in VASP."}, "notes": ["Only the nearest neighbours are listed, so longer bonds may be left out.", "The remaining notes are on the crystal's structure and ground state.", "r²SCAN puts Cu's and Ag's filled d levels too high, so such a compound's gap is typically 0.6 to 1.1 eV too narrow, and can close."], "caution": "Some of these results are doubtful; see the notes after them.", "structure": {"cell": {"a": 6.784, "b": 11.822, "c": 6.826, "beta": 109.16}, "sites": [["Cu", "4a", 0, 0.0842, 0], ["Cu", "4a", 0.0117, 0.2521, 0.5025], ["Ge", "4a", 0.0228, 0.4129, 0.0196], ["Se", "4a", 0.3798, 0.0847, 0.1314], ["Se", "4a", 0.3851, 0.2498, 0.6321], ["Se", "4a", 0.3931, 0.4151, 0.1281]], "relaxed_in": "r²SCAN", "starting_structure": "a measured one from the Crystallography Open Database"}, "values": {"host_band_gap_eV": 0.46, "stable_charges": [0, -1], "further_charges_may_be_stable": true, "transition_levels": [{"charges": "0/-1", "above_valence_band_eV": null, "below_conduction_band_eV": null}]}, "ground_state": {"method": "r²SCAN", "program": "our DFT code", "energy_above_hull_meV_per_atom": 12, "magnetic_order": "none"}, "notes_on_the_results": {"notes": ["Charges from +1 to −1 were calculated, in a supercell of 48 atoms whose images lie 10.4 Å apart. There, at one mean-value k-point, away from Γ, VASP relaxed ten defect structures with PBEsol, and then, with r²SCAN, the best at each charge that the defect held. A relaxation stops, often at its first step in the second functional, once it is predicted to gain under 4 meV more in the first or 8 meV in the second, and that gain is counted. One that runs out of steps may have up to 50 meV left. The size correction (after Kumagai and Oba) uses a static permittivity of 14.4 to 19.3 by axis, from our DFT code's perturbation theory with r²SCAN. That functional gives this crystal a direct gap of only 0.12 eV, so the permittivity is a rough one, from a coarse k-mesh that avoids the points of high symmetry. Of three sites it is on the one that is lowest at a charge of +1, by 0.23 and 0.30 eV in PBEsol. Its other charges were started only there, and on another site its levels may differ.", "VASP then ran HSE06 on two of the defect's structures and on the perfect cell, with the atoms held. Those are the states that were stable in r²SCAN or might become so, and the hybrid hasn't tested any other charge. The valence-band top is the perfect cell's highest level, moved by HSE06's own step from its k-point to the true top, and the gap of 0.5 eV is HSE06's by our DFT code. The step from the perfect cell's highest filled level to the valence-band top is 0.09 eV, by two HSE06 runs in our DFT code on r²SCAN's structures: the perfect supercell at its one k-point, and the crystal's own cell on a k-mesh. Having only one k-point shifts that level, usually downwards through the exact exchange, and counting the step from it cancels that error.", "As the Fermi level rises through the gap, the defect's charge goes from 0 to −1. (0/−1) isn't settled: at a charge of 0, no state was found that holds its hole, but with a calculated band mass of 20 free-electron masses that would be bound too tightly for a hydrogen-like model. It isn't known whether the defect can turn positive.", "Counting from the valence-band top, the study from r²SCAN's energies, in the same gap, has (0/−1) not settled.", "At a charge of −1, it has 1 Ge at 1.83 Å and 1 Cu at 2.45 Å, where Se had 2 Cu at 2.42 Å and 2 Ge at 2.48 to 2.51 Å (of which 1 Cu is now 3.58 Å away and 1 Ge is now 2.85 Å away), and lies 1.1 Å off the site.", "In HSE06 some of the charge is in a band at a charge of 0, so that state is left out.", "These further numbers aren't settled. A state at a charge of 0 isn't counted, since some of the charge is in a band. If it is counted, then by HSE06's own states, at 0 and −1, (0/−1) lies 0.14 eV below the conduction-band bottom. The energy of so spread a hole depends on the cell. At its one k-point, the perfect crystal's highest filled level lies 0.09 eV below the valence-band top, and the hole gains up to 0.13 eV by exchange with itself.", "The study in r²SCAN has this doubt. By a count of its electrons it could be a donor, but no run at a positive charge gave a state that is counted. r²SCAN's valence band lies above HSE06's, and may cover a donor level. So any level near that band may be wrong, and a positive charge may be stable."]}, "run_times": {"this_property": ["Our DFT code, r²SCAN single point (12 atoms, 36 k-points): 11 s on 4 vCPUs (Intel Xeon 6975P-C).", "Our DFT code, HSE06 single point with band energies, 2 runs (12 atoms, 4×4×4 k-mesh): 3.0 min (bands at 4 k-points) and 3.8 min (bands at 5 k-points) on 16 vCPUs (AMD EPYC).", "Our DFT code, HSE06 single point (12 atoms, 4×4×4 k-mesh): 2.2 min on 16 vCPUs (AMD EPYC).", "Our DFT code, r²SCAN single point with band energies (12 atoms, 80 k-points, bands at 4 k-points): 23 s on 4 vCPUs (AMD EPYC).", "Our DFT code, r²SCAN DFPT permittivity and Born charges with their ground state (12 atoms, 36 k-points): 4.6 min on 16 vCPUs (AMD EPYC).", "Our DFT code, r²SCAN DFPT Γ-point phonons with their ground state (12 atoms, 36 k-points): 34 min on 16 vCPUs (AMD EPYC).", "pydefect, finite-size charge corrections, 10 runs: 2 to 3 s each on 4 vCPUs (AMD EPYC), summing to 23 s.", "Our DFT code, HSE06 single point of the perfect supercell for the step to the valence-band top (48 atoms, 1 k-point): 20 s on 16 vCPUs (Intel Xeon).", "Our DFT code, HSE06 single point with band edges for the step to the valence-band top (12 atoms, 100 k-points): 35 s on 16 vCPUs (Intel Xeon).", "Its runs, timed or not, include those on the perfect crystal, and the semilocal search for the defect's structures."]}}